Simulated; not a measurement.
{"formula": "ZnNi2F6", "space_group": "P4_2/mnm", "property": "orbital make-up of the electronic states", "method": {"name": "r²SCAN+U (U = 2.4 eV on Ni), with Löwdin's projections of the states", "program": "our DFT code", "known_error": "In our tests on eleven compounds of Cr to Ni, VASP's U, which acts on other orbitals than our DFT code's, gave the d states 1 to 9 points more of the valence edge, in one made the lowest empty state another band's, and moved the d states' centre up by up to 0.4 eV and the anion's p down by up to 0.6 in the five where those were compared, while another choice of orbitals often changes a share by 10 to 60% of itself."}, "notes": ["Our DFT code projects the states on free atoms' orbitals, made orthogonal by Löwdin's method, and our own script averages over energy, so counts and shares are approximate.", "A shell's centre is the mean energy of the middle 80% of its filled states, over all its element's atoms, and its marks are the means around their 10% and 90% points. Its count includes its share of the bonds, so a formally empty shell has one too.", "What a shell has below the lowest energy that is counted, as in the 2s bands of N, O and F, is left out, so its count can be short.", "In our tests against measurement (in arXiv:1505.05245 and arXiv:2007.11150), r²SCAN put the d states of Zn and Cd 1.6 to 3.2 eV too high.", "Energies are from the valence-band top, and states are counted down to −12 eV, or −17 for Zn 3d. A shell may have gaps between its marks, so its centre is a mean and needn't be a level. Weight in a distant band can pull a mark far out, and the centre too.", "The U lowers the filled states of the shell that it acts on and raises the empty ones, so these figures depend on its size.", "The shares of the highest filled and the lowest empty state are means over any states that are degenerate with them. Those within 0.3 eV can differ, since a flatter band nearby can outweigh that state.", "The rest of the states lies in shells that aren't named, such as most elements' outer s, or in no orbital, as between the atoms. At the lowest empty state it is so large that the named shells are a poor description. Most metals' empty p shells aren't projected on, so their neighbours' counts and shares take in part of that weight.", "The remaining notes are on the crystal's structure and ground state.", "In our tests on five chlorides and bromides, the gap in r²SCAN with a U was up to 1.5 eV too narrow. We have tested no fluoride, whose gap may be several eV too narrow.", "r²SCAN+U can choose the wrong magnetic order, or give one to a crystal that really has none."], "structure": {"cell": {"a": 4.675, "c": 9.289}, "sites": [["Zn", "2a", 0, 0, 0], ["Ni", "4e", 0, 0, 0.3332], ["F", "4f", 0.305, 0.305, 0], ["F", "8j", 0.3027, 0.3027, 0.3322]], "relaxed_in": "r²SCAN+U (U = 2.4 eV on Ni)", "starting_structure": "a calculated one from the Alexandria database"}, "values": {"filled_shells": {"Zn 3d": {"electrons_per_atom": 10.0, "centre_eV": -3.2, "lower_mark_eV": -5.0, "upper_mark_eV": -1.3}, "Ni 3d": {"electrons_per_atom": 8.1, "centre_eV": -1.66, "lower_mark_eV": -4.8, "upper_mark_eV": -0.3}, "F 2p": {"electrons_per_atom": 5.8, "centre_eV": -3.26, "lower_mark_eV": -5.3, "upper_mark_eV": -1.0}}, "shares_within_0.3_eV_of_the_valence_band_top_percent": {"Ni 3d": 56, "F 2p": 36, "Zn 3d": 7, "the rest": 1}, "shares_within_0.3_eV_of_the_conduction_band_bottom_percent": {"Ni 3d": 83, "F 2p": 6, "the rest": 10}, "shares_of_the_highest_filled_state_percent": {"Ni 3d": 56, "F 2p": 34, "Zn 3d": 9, "the rest": 1}, "shares_of_the_lowest_empty_state_percent": {"F 2p": 1, "the rest": 99}}, "ground_state": {"method": "r²SCAN+U", "program": "our DFT code", "energy_above_hull_meV_per_atom": 1, "magnetic_order": "antiferromagnetic"}, "run_times": {"this_property": ["Our DFT code, r²SCAN+U single point with density of states (18 atoms, 108 k-points, 864-point k-mesh for the density of states, spin-polarised): 61 s on 16 vCPUs (AMD EPYC)."]}}